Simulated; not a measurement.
{"formula": "Ta3CrAl2C2", "space_group": "P3m1", "property": "relaxed structure and formation energy", "method": {"name": "r²SCAN", "program": "dft", "known_error": "On magnetic metals in our tests, it missed measured formation enthalpies by 0.08 eV per atom and volumes by 2% on average. Its competing phases and elements may have used any of our builds. Put on one zero, their energies agreed within 0.13 meV per atom in nine of ten, but about one magnetic run in fifty ended in another state."}, "notes": ["A learned potential took the relaxation's first steps, and DFT finished it. No distortion of lower symmetry was looked for, except any that an order of spins or orbitals brings, so the crystal may be unstable against one.", "The values with spin–orbit coupling rest on a further run, with no atom moved and the spins started along c. All the others leave it out.", "The hull is built from a list of measured and predicted phases of these elements, in the same method. Most of those were relaxed by a learned potential and then loosely by DFT, which in a few left the potential's cell as it was.", "In our tests the cohesive energies of 22 transition metals missed by 0.4 eV per atom on average, and a compound carries its elements' errors in proportion.", "The states at the Fermi level are averaged over about 0.1 eV.", "A label such as Ta1 counts that element's sites, in the structure's order.", "The formation energy is relative to bcc Ta, antiferromagnetic bcc Cr, fcc Al and graphite.", "Our list of phases has no other structure of this formula, so none was compared.", "r²SCAN puts the magnetic metals Cr, Fe and Co too low in energy beside many of their compounds, so one that has been made can seem unstable, most of all where that element is among its competing phases. In our tests, the formation energies of CoSb, Co₂P, Zr₂Co, HfCo₂, FeGe, FeSi and Cr₃Si lay about 0.1 to 0.2 eV per atom above measured ones, but those of Pt's alloys with Cr or Fe (CrPt₃, FePt, FePt₃ and Fe₃Pt) lay about as far below.", "r²SCAN can give a metal moments that are too large, or that the real one lacks, and can choose the wrong order."], "caution": "Some of these results are doubtful; see the notes after them.", "values": {"formation_energy_eV_per_atom": -0.449, "energy_above_hull_meV_per_atom": 99, "cohesive_energy_eV_per_atom": 6.67, "band_gap_eV": 0.0, "states_at_fermi_level_per_eV_per_atom": 0.33, "unenhanced_sommerfeld_coefficient_mJ_per_K2_per_mol_of_atoms": 0.79, "density_g_per_cm3": 10.1, "volume_Å3_per_atom": 13.82, "magnetic_order": "ferromagnetic", "kind_of_order_is_decided_in_this_method": false, "net_moment_μB_per_formula_unit": 2.3, "formation_energy_with_spin_orbit_eV_per_atom": -0.453, "band_gap_with_spin_orbit_eV": 0.0, "states_at_fermi_level_with_spin_orbit_per_eV_per_atom": 0.34, "dimensions_of_bonding": 3, "is_polar": true, "nearest_neighbours_Å": {"Cr–C": 2.01, "Ta–C": 2.16, "Cr–Al": 2.79, "Ta–Al": 2.84}, "neighbours": {"Ta1": "3 C at 2.20 Å, 3 Al at 2.84 Å, 3 Cr at 2.88 Å and 6 Ta at 3.05 Å", "Ta2 and Ta3": "3 C at 2.16 to 2.17 Å, 3 Al at 2.85 to 2.86 Å and 9 Ta at 3.05 to 3.08 Å", "Cr": "3 C at 2.01 Å, 3 Al at 2.79 Å, 3 Ta at 2.88 Å and 6 Cr at 3.05 Å", "Al1": "3 Cr at 2.79 Å, 3 Ta at 2.86 Å and 6 Al at 3.05 Å [anticuboctahedron]", "Al2": "6 Ta (3 at 2.84 and 3 at 2.85 Å) and 6 Al at 3.05 Å [anticuboctahedron]", "C1": "6 Ta (3 at 2.16 and 3 at 2.17 Å) [CTa₆ octahedron]", "C2": "3 Cr at 2.01 Å and 3 Ta at 2.20 Å [CCr₃Ta₃ octahedron, angles 86 to 99°]"}, "lowest_mixture_of_other_formulas": [{"formula": "Ta3AlC2", "space_group": "P6_3/mmc", "share_of_atoms": 0.75, "formation_energy_eV_per_atom": -0.653, "structure_is_from": "the Materials Project"}, {"formula": "CrAl", "space_group": "Pm-3m", "share_of_atoms": 0.25, "formation_energy_eV_per_atom": -0.232, "structure_is_by_analogy": true}], "energy_above_that_mixture_meV_per_atom": 99}, "structure": {"cell": {"a": 3.053, "c": 13.705}, "sites": [["Ta", "1a", 0, 0, 0], ["Ta", "1a", 0, 0, 0.3268], ["Ta", "1b", "1/3", "2/3", 0.5109], ["Cr", "1b", "1/3", "2/3", 0.8334], ["Al", "1a", 0, 0, 0.6755], ["Al", "1b", "1/3", "2/3", 0.1629], ["C", "1c", "2/3", "1/3", 0.4193], ["C", "1c", "2/3", "1/3", 0.9034]], "relaxed_in": "r²SCAN", "before_relaxation": {"source": "a calculated one from the Open Quantum Materials Database", "space_group": "P3m1", "cell": {"a": 3.057, "c": 13.543}, "sites": [["Ta", "1a", 0, 0, 0], ["Ta", "1a", 0, 0, 0.3314], ["Ta", "1b", "1/3", "2/3", 0.5193], ["Cr", "1b", "1/3", "2/3", 0.8348], ["Al", "1a", 0, 0, 0.6871], ["Al", "1b", "1/3", "2/3", 0.1661], ["C", "1c", "2/3", "1/3", 0.4256], ["C", "1c", "2/3", "1/3", 0.905]]}}, "notes_on_the_results": {"notes": ["Through its 3 C, Ta1 shares edges with 3 Cr, and corners with 6 Ta (Ta–C–Ta 88°) and 3 Cr. Through their 3 C, Ta2 and Ta3 each share edges with 3 Ta, and corners with 9 Ta (Ta–C–Ta 89 to 180°). Through its 3 C, Cr shares edges with 3 Ta, and corners with 3 Ta and 6 Cr (Cr–C–Cr 99°). That count leaves out Al.", "The magnetic order is undecided, since the lowest states are too close to rank with confidence."]}, "run_times": {"relaxation_and_ground_state": ["The learned potential PET-OMat, first guess at the structure, which DFT may not use (8 atoms): 14 s on 4 vCPUs (AMD EPYC).", "r²SCAN single point, 6 runs: from 9 s (8 atoms, 128 k-points, spin-polarised) to 25 s (16 atoms, 144 k-points, spin-polarised, light settings) on 4 vCPUs (AMD EPYC), summing to 94 s.", "r²SCAN single point, 11 runs (spin-polarised): from 10 s (8 atoms, 1,024 k-points) to 90 s (32 atoms, 256 k-points) on 16 vCPUs (AMD EPYC), summing to 6.0 min.", "r²SCAN relaxation, 7 runs (spin-polarised): from 14 s (8 atoms, 432 k-points, 6 steps) to 73 s (16 atoms, 512 k-points, 5 steps) on 16 vCPUs (AMD EPYC), summing to 4.7 min.", "r²SCAN single point with band energies (8 atoms, 1,024 k-points, bands at 192 k-points, spin-polarised): 19 s on 16 vCPUs (AMD EPYC).", "r²SCAN single point with density of states (8 atoms, 225 k-points, 1,800-point k-mesh for the density of states, spin-polarised): 15 s on 16 vCPUs (AMD EPYC).", "r²SCAN+SOC single point with density of states (8 atoms, 225 k-points, 1,800-point k-mesh for the density of states): 35 s on 16 vCPUs (AMD EPYC).", "Together these used 3.3 vCPU-hours."]}}